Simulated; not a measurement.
{"formula": "CaSiO3", "space_group": "C2/c", "property": "point defect", "of": {"defect": "interstitial Ca"}, "method": {"name": "HSE06 supercell at one k-point, with the atoms held where r²SCAN left them after a search in PBEsol, and corrected for its size", "program": "VASP 6.6.1, with our DFT code for the band gap and the permittivities, and pydefect 0.10.1 for the correction", "known_error": "This sort of defect wasn't checked systematically, but donors' levels deeper than 0.1 eV were 0.3 eV from measured ones on average, and anion vacancies' 0.5 eV."}, "notes": ["Charges from +2 to 0 were calculated, in a supercell of 90 atoms whose images lie 10.5 Å apart. There, at one mean-value k-point, away from Γ, VASP relaxed seven defect structures with PBEsol, and then, with r²SCAN, the best at each charge that the defect held. A relaxation stops, often at its first step in the second functional, once it is predicted to gain under 4 meV more in the first or 8 meV in the second, and that gain is counted. One that runs out of steps may have up to 50 meV left. The size correction (after Kumagai and Oba) uses a static permittivity of 7.6 to 10.4 by axis.", "Only its likeliest places were calculated, so a lower one may have been missed. Only the nearest neighbours are listed, so longer bonds may be left out.", "The remaining notes are on the crystal's structure and ground state.", "A real form can lie above another if it is made at high pressure or temperature. DFT can also misrank two forms, as r²SCAN puts rutile above anatase, and hcp Co above bcc.", "The gap in r²SCAN is typically 20 to 30% too narrow, by our tests."], "caution": "Some of these results are doubtful; see the notes after them.", "structure": {"cell": {"a": 11.806, "b": 6.846, "c": 10.513, "beta": 111.26}, "sites": [["Ca", "4c", 0.25, 0.25, 0], ["Ca", "8f", 0.0869, 0.2407, 0.499], ["Si", "4e", 0, 0.8407, 0.25], ["Si", "8f", 0.1281, 0.4528, 0.2447], ["O", "4e", 0, 0.3581, 0.25], ["O", "8f", 0.0499, 0.0558, 0.8948], ["O", "8f", 0.1116, 0.3061, 0.7477], ["O", "8f", 0.1277, 0.4043, 0.096], ["O", "8f", 0.2293, 0.3989, 0.3876]], "relaxed_in": "r²SCAN", "starting_structure": "a measured one from the Crystallography Open Database"}, "values": {"host_band_gap_eV": 6.54, "stable_charges": null, "transition_levels": [{"charges": "+2/0", "above_valence_band_eV": null, "below_conduction_band_eV": null}]}, "ground_state": {"method": "r²SCAN", "program": "our DFT code", "energy_above_hull_meV_per_atom": 17, "magnetic_order": "none"}, "notes_on_the_results": {"notes": ["VASP then ran HSE06 on three of the defect's structures and on the perfect cell, with the atoms held. Those are the states that were stable in r²SCAN or might become so, and the hybrid hasn't tested any other charge. The valence-band top is the perfect cell's highest level, moved by r²SCAN's step from its k-point to the true top, and the gap of 6.5 eV is HSE06's by our DFT code.", "As the Fermi level rises through the gap, the defect's charge seems to go from +2 to 0. (+2/0) isn't settled: at a charge of +1, the study in r²SCAN, with self-interaction taken out, traps its electron, and the hybrid binds it less than that study does, and by under 0.6 eV if at all, on a structure from that study. Whatever that state's energy, the charges +2 and 0 cross 5.80 eV above the valence-band top and 0.74 eV below the conduction-band bottom. The charge of 0 may not be stable at all, since the state at a charge of +1 may lie lower. No negative state was found to be stable in the gap.", "Counting from the valence-band top, the study from r²SCAN's energies, in the same gap, has (+2/+1) at 5.36 eV; (+1/0) unsettled at 6.13 eV. That study's energy at a charge of +1 isn't plain r²SCAN's, whose self-interaction tends to spread a carrier. The trapped electron's energy is taken from its orbital, as calculated in the same structure without that carrier. Not all of that study's levels are settled.", "At a charge of +2, it has 9 O at 2.39 to 2.79 Å and 3 Si at 2.67 Å. At a charge of 0, it has 3 O at 2.20 to 2.44 Å, and 2 O atoms have moved 0.7 to 0.8 Å off their sites.", "With self-interaction taken out, the study in r²SCAN traps an electron 1.18 eV from the conduction-band bottom, at a charge of +1. Methods can differ by half an eV or more on such a carrier, even on one structure.", "No run was made at a negative charge, since the search stops where PBEsol shows no level of the defect's own for more electrons, so such a state isn't ruled out.", "These further numbers aren't settled. A state at a charge of +1 isn't counted, since a carrier is bound less than in r²SCAN with its self-interaction taken out. If it is counted, then by HSE06's own states, at +2, +1 and 0, the metastable (+2/+1) lies 0.30 eV below the conduction-band bottom.", "HSE06 often makes so wide a gap too narrow, by a few tenths of an eV or, in the widest, by over 2 eV, so levels may lie further from one edge or both than is given, and one just inside the true gap may be missed.", "The remaining notes are on the crystal's structure and ground state.", "The crystal lies 17 meV per atom above another structure of this formula, a measured one (COD 9005777) in space group P-1."]}, "run_times": {"this_property": ["Our DFT code, r²SCAN single point (30 atoms, 24 k-points): 11 s on 4 vCPUs (AMD EPYC).", "Our DFT code, HSE06 single point with band energies (30 atoms, 15 k-points, bands at 1 k-point): 64 s on 16 vCPUs (AMD EPYC).", "Our DFT code, r²SCAN single point with band energies (30 atoms, 63 k-points, bands at 4 k-points): 11 s on 16 vCPUs (AMD EPYC).", "Our DFT code, r²SCAN DFPT Γ-point phonons, permittivity and Born charges with their ground state (30 atoms, 24 k-points, further k-points of its own for the field's response): 6 s on one H100 GPU.", "pydefect, finite-size charge corrections, 13 runs: 2 to 7 s each on 4 vCPUs (AMD EPYC), summing to 39 s.", "Its runs, timed or not, include those on the perfect crystal, and the semilocal search for the defect's structures."]}}